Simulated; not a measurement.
{"material": "amorphous Zr₂₉Ti₂₈Sr₂₃Si₂₀ oxide", "family": "amorphous high-κ oxides", "design": {"base": "Ti", "second": "Zr", "second_percent": 29, "third": "Sr", "third_percent": 23, "fourth": "Si", "fourth_percent": 20, "nitrogen": 0}, "nominal_atomic_percent": {"O": 63.9, "Si": 7.22, "Sr": 8.3, "Ti": 10.11, "Zr": 10.47}, "method": "One cell of this glass, which learned potentials quenched from the melt and DFT then relaxed. One cell's values scatter about the glass's. Springs kept the hot anions from pairing. So fast a quench leaves more disorder than a real glass has, and the composition may really crystallise or unmix. VASP then calculated the cells in r²SCAN+rVV10 at one k-point, without spin. A cell counts as relaxed if no force is over 0.15 eV/Å. A learned potential proposes how the ions follow a strain or a field, and directions in which it slides are pinned. That can leave one cell's modulus a fifth too high. The moduli are Voigt's averages, an upper bound. Neighbours are counted within 1.32 times the cation's usual distance to its three nearest anions, and their means are over the cations. The mean bond length averages each kind of bond's median. The formation energy is from the elements' crystals and molecules, whose runs had their own cutoff and k-meshes, with no correction. The electrons' responses are plain r²SCAN's. The spectrum is of independent electrons on a finer mesh, with the empty bands raised by HSE06's shift. Tauc's line is fitted where α is 30,000 to 200,000 per cm, and no gap is given where it ends well below the cells' lowest transitions. The index is at 633 nm, from ε∞ in a finite field, with that spectrum's dispersion.", "check_against_measurements": {"summary": "Against measurements on dense films and bulk glasses of oxides and oxynitrides, this method's mean error, and its root-mean-square error in a change, were: density 1% low and 5% (45 cases); Young's modulus 18% low and 21% (29 cases); index 1% high and 3% (34 cases); dielectric constant κ 3% low and 37% (76 cases); Tauc gap 13% low and 23% (31 cases, and 1 with no value). Over amorphous materials of all sorts, they were 1% high and 2% for 50 bond lengths, and 1% high and 13% for 53 coordination numbers. No formation energy or thermal conductivity was compared.", "properties": {"density": {"bar": "met", "least_change_taken_as_resolved": "12%"}, "Young's modulus": {"bar": "missed, with an error in a change of 21% (23% among films), against a bar of 11% and 64% for predicting no change", "least_change_taken_as_resolved": "26%"}, "refractive index": {"bar": "missed, with an error in a change of 4.1% among films, against a bar of 3.5% and 19% for predicting no change", "least_change_taken_as_resolved": "7%"}, "dielectric constant κ": {"bar": "missed, with an error in a change of 37% (45% among films), against a bar of 15% and 90% for predicting no change", "least_change_taken_as_resolved": "57%"}, "Tauc gap": {"bar": "missed, with an error in a change of 23%, against a bar of 9% and 39% for predicting no change", "least_change_taken_as_resolved": "26%"}, "mean bond length": {"bar": "missed, with an error in a change of 2.7% among films, against a bar of 2% and 22% for predicting no change", "least_change_taken_as_resolved": "4%"}, "mean coordination number": {"bar": "missed, with an error in a change of 13% (15% among films), against a bar of 10% and 69% for predicting no change", "least_change_taken_as_resolved": "17%"}}}, "atoms_in_the_cell": {"O": 63, "Si": 7, "Sr": 9, "Ti": 10, "Zr": 10}, "density_g_per_cm3": 4.324, "mean_coordination": 6.0, "mean_bond_length_angstrom": 2.17, "formation_energy_ev_per_atom": -3.389, "static_dielectric_constant": 15.981, "refractive_index": 1.968, "tauc_gap_ev": 4.717, "electronic_dielectric_constant": 3.743, "hse06_gap_between_levels_at_gamma_ev": 4.809, "failures": ["It gave no elastic constants. They came out unstable, which this method's noise can cause."], "structure_from_the_learned_potential": {"cubic_cell_side_angstrom": 10.941, "positions_angstrom": {"O": [[3.785, 4.634, 8.537], [9.177, 10.431, 3.157], [7.941, 7.643, 1.849], [0.291, 4.375, 6.656], [8.099, 5.571, 7.463], [9.414, 4.158, 4.047], [1.021, 0.202, 9.146], [3.781, 4.261, 1.387], [3.922, 10.186, 0.506], [3.91, 8.353, 6.627], [2.229, 6.428, 6.875], [6.168, 3.875, 7.974], [2.634, 8.429, 8.91], [7.339, 5.294, 4.549], [2.724, 7.967, 1.73], [4.905, 6.101, 5.591], [5.083, 1.787, 2.011], [1.918, 3.771, 4.032], [1.444, 3.714, 10.571], [2.891, 1.663, 10.398], [5.084, 7.324, 0.986], [1.732, 2.324, 1.872], [8.652, 3.349, 6.578], [6.523, 0.866, 6.701], [9.9, 10.012, 5.598], [4.731, 3.626, 4.345], [9.378, 10.199, 8.351], [10.735, 1.574, 3.559], [7.388, 1.153, 1.298], [3.823, 6.033, 3.244], [6.836, 10.384, 10.13], [7.642, 1.789, 8.932], [5.219, 2.511, 10.12], [5.56, 5.285, 10.243], [10.123, 8.062, 3.672], [2.932, 1.056, 3.759], [0.93, 9.947, 3.781], [7.498, 2.867, 3.167], [6.507, 8.274, 6.189], [5.474, 6.648, 8.019], [0.368, 5.678, 2.443], [10.272, 2.823, 1.312], [9.073, 10.065, 0.356], [7.302, 7.722, 10.239], [6.565, 0.572, 3.894], [8.255, 4.968, 10.242], [10.244, 3.371, 8.842], [10.642, 6.707, 8.564], [1.742, 2.702, 8.004], [1.03, 8.518, 6.753], [2.223, 10.88, 6.776], [8.739, 5.258, 1.915], [6.401, 5.038, 2.368], [0.568, 0.198, 1.288], [4.165, 2.028, 7.117], [2.705, 5.977, 10.724], [10.684, 1.582, 6.815], [9.884, 6.556, 5.859], [4.421, 9.12, 3.626], [4.766, 0.248, 8.886], [9.774, 1.268, 10.455], [10.451, 7.536, 0.733], [6.218, 9.657, 1.625]], "Si": [[6.572, 1.593, 2.665], [2.453, 7.989, 7.399], [5.317, 5.105, 8.647], [7.922, 4.487, 3.159], [5.259, 7.35, 6.521], [0.205, 2.977, 7.546], [10.289, 9.63, 4.063]], "Sr": [[8.598, 1.352, 5.305], [8.44, 7.886, 7.87], [4.482, 0.059, 5.377], [2.236, 7.745, 4.113], [7.101, 9.06, 3.877], [3.021, 4.089, 6.284], [1.266, 9.065, 10.868], [10.738, 5.314, 10.582], [4.946, 8.635, 9.539]], "Ti": [[9.879, 6.907, 2.223], [4.418, 8.973, 1.845], [0.304, 6.28, 7.012], [8.54, 0.239, 9.608], [5.286, 5.268, 3.956], [8.741, 5.013, 5.863], [5.791, 1.747, 7.985], [1.297, 0.725, 3.0], [7.61, 9.032, 0.574], [3.536, 6.28, 1.274]], "Zr": [[0.275, 10.558, 7.226], [3.406, 2.91, 2.913], [3.43, 3.795, 10.388], [9.47, 0.911, 1.596], [8.216, 3.779, 8.6], [7.08, 6.005, 0.558], [5.331, 0.764, 0.043], [0.198, 3.732, 2.976], [2.869, 0.973, 8.374], [0.849, 1.858, 10.803]]}}, "structure_relaxed_by_dft": {"cubic_cell_side_angstrom": 10.913, "positions_angstrom": {"O": [[3.772, 4.652, 8.492], [9.152, 10.398, 3.154], [7.917, 7.62, 1.861], [0.306, 4.367, 6.636], [8.079, 5.567, 7.442], [9.388, 4.15, 4.033], [1.014, 0.211, 9.131], [3.765, 4.243, 1.359], [3.896, 10.144, 0.503], [3.91, 8.358, 6.619], [2.24, 6.423, 6.848], [6.154, 3.882, 7.937], [2.626, 8.42, 8.897], [7.324, 5.304, 4.525], [2.702, 7.937, 1.733], [4.9, 6.098, 5.581], [5.058, 1.789, 1.994], [1.915, 3.781, 4.034], [1.442, 3.688, 10.536], [2.915, 1.629, 10.405], [5.065, 7.298, 0.988], [1.719, 2.333, 1.886], [8.635, 3.345, 6.558], [6.509, 0.85, 6.687], [9.85, 9.973, 5.6], [4.741, 3.602, 4.348], [9.36, 10.165, 8.348], [10.706, 1.568, 3.56], [7.36, 1.136, 1.284], [3.801, 5.992, 3.24], [6.814, 10.353, 10.11], [7.627, 1.785, 8.899], [5.213, 2.509, 10.048], [5.529, 5.276, 10.216], [10.123, 8.033, 3.661], [2.942, 1.066, 3.755], [0.93, 9.932, 3.802], [7.484, 2.847, 3.156], [6.507, 8.275, 6.166], [5.481, 6.657, 8.0], [0.375, 5.66, 2.418], [10.243, 2.815, 1.306], [9.061, 10.039, 0.367], [7.283, 7.704, 10.216], [6.528, 0.555, 3.881], [8.238, 4.963, 10.21], [10.221, 3.362, 8.819], [10.618, 6.685, 8.541], [1.752, 2.692, 7.994], [1.017, 8.497, 6.741], [2.221, 10.84, 6.762], [8.715, 5.243, 1.896], [6.374, 5.004, 2.358], [0.575, 0.19, 1.298], [4.15, 2.025, 7.098], [2.679, 5.963, 10.684], [10.666, 1.578, 6.789], [9.861, 6.554, 5.837], [4.398, 9.073, 3.632], [4.757, 0.236, 8.854], [9.747, 1.26, 10.435], [10.407, 7.515, 0.718], [6.188, 9.617, 1.625]], "Si": [[6.546, 1.58, 2.653], [2.45, 7.983, 7.383], [5.307, 5.113, 8.615], [7.904, 4.471, 3.144], [5.254, 7.352, 6.504], [0.217, 2.97, 7.527], [10.259, 9.601, 4.066]], "Sr": [[8.552, 1.345, 5.301], [8.427, 7.879, 7.842], [4.479, 0.05, 5.374], [2.216, 7.708, 4.112], [7.076, 9.016, 3.861], [3.022, 4.076, 6.264], [1.249, 9.044, 10.845], [10.729, 5.299, 10.552], [4.946, 8.625, 9.521]], "Ti": [[9.852, 6.883, 2.215], [4.398, 8.941, 1.845], [0.314, 6.268, 6.987], [8.5, 0.245, 9.584], [5.276, 5.253, 3.95], [8.724, 5.013, 5.841], [5.768, 1.754, 7.96], [1.304, 0.726, 3.006], [7.598, 9.009, 0.581], [3.508, 6.263, 1.266]], "Zr": [[0.264, 10.527, 7.208], [3.403, 2.919, 2.905], [3.419, 3.792, 10.331], [9.439, 0.91, 1.598], [8.2, 3.77, 8.571], [7.061, 5.987, 0.553], [5.279, 0.768, 0.037], [0.205, 3.715, 2.975], [2.863, 0.956, 8.359], [0.849, 1.835, 10.78]]}}, "run_times": ["melt and quench on the learned potential PET-MAD-S 1.6 (with VASP's single points, to correct its pressure), 6 runs (97 to 100 atoms): 6,992 to 9,070 s each on 4 vCPUs (AMD EPYC).", "r²SCAN+rVV10 relaxation in VASP, 6 runs (97 to 100 atoms): 316 to 1,124 s each on 16 vCPUs (AMD EPYC, Intel Xeon).", "r²SCAN response to a field in VASP, 4 runs (97 to 100 atoms): 1,753 to 2,219 s each on 16 vCPUs (AMD EPYC).", "r²SCAN+rVV10 force constants in VASP, 4 runs (97 to 100 atoms): 574 to 1,383 s each on 16 vCPUs (AMD EPYC, Intel Xeon).", "r²SCAN+rVV10 elastic constants in VASP, 4 runs (97 to 100 atoms): 832 to 1,100 s each on 16 vCPUs (AMD EPYC, Intel Xeon).", "HSE06 levels in VASP, 4 runs (97 to 100 atoms): 174 to 299 s each on 16 vCPUs (AMD EPYC, Intel Xeon).", "r²SCAN optical spectrum in VASP, 4 runs (97 to 100 atoms): 745 to 1,118 s each on 16 vCPUs (AMD EPYC).", "r²SCAN+rVV10 elastic constants in VASP, with no result, 2 runs: 895 to 1,016 s each on 16 vCPUs (Intel Xeon)."]}